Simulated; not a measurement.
{"film": "amorphous SiO₂ of low density", "guest": "Cu", "charge": "+1", "method": "Plane-wave PAW DFT in our DFT code, at Γ, in fixed periodic cells with one added atom of the guest. Many starts were proposed by a learned potential, and r²SCAN found every structure here, with a cutoff of 330 eV, coarse grids and a held total spin. Energies are single points at those structures, with a free spin and the program's search for lower electronic states, in r²SCAN, r²SCAN+rVV10 and PBEsol at 570 eV, and in HSE06 and DD-PBE0 at 510 eV. (The cutoffs are smooth, and the program's warnings quote their upper ends, 10% higher.) Another method may prefer another site, spin or path than r²SCAN's. DD-PBE0 is PBE0 with 1/ε∞ of exact exchange, here 0.51. A full shell with a wide gap was tested for a magnetic state only in r²SCAN. There is no spin–orbit coupling, and no thermal or zero-point term. A cell's highest filled and lowest empty Kohn–Sham levels are given where they lie at the guest, shifted for its images, which can put them outside the gap.", "cells": "The film is modelled by 5 periodic cells, with no surface, which were chosen from 12 for a low energy and a wide gap. Each was built from chosen groups, with no dangling bond, by Wooten, Winer and Weaire's bond switching on our own rough springs, at a chosen 1.8 g/cm³, so its chemistry is assumed, and a deposited film has more defects. The learned potential PET-MAD-S 1.6 then relaxed each, with or without a brief anneal, and kept whichever of 60 or more local disturbances lowered it, and r²SCAN+rVV10 relaxed it to zero stress. This record uses 2 of them.", "check_against_measurements": "This film and charge haven't been checked. In the method's main check, which it missed, singly charged ions' barriers in SiO₂ and As₂Se₃ were about a quarter too low. Six looser comparisons were from 56% too low to 31% too high, and four disputed or doubtful measurements were missed by factors of 2 to 9.", "known_errors": "Cells' barriers scatter by a median 21% of their mean. A missed chain leaves a barrier too high, and a missed site too low. Searched twice as hard from another seed, 11 barriers under 2.8 eV moved by a mean of 7% (37% at worst). Higher ones are usually too high: 11 moved by a mean of 12% (39% at worst), mostly downwards. The RPA, at r²SCAN's structures, differed from 113 full shells' barriers by a mean of 4%, and VASP's r²SCAN from 14 barriers by 1%. In cells four times as large, 9 barriers at charge +1 moved by a mean of 1.4%, and 3 other saddles weren't found again. Real films have rarer and deeper traps, and other defects, than a few small cells do.", "film_alone": {"atoms_in_a_cell": {"Si": 36, "O": 72}, "density_g_per_cm3": 1.97, "r²SCAN_permittivity_at_Γ_as_a_median_of_three_cells": {"static": 3.31, "optical": 1.98}, "gap_at_Γ_eV": {"r²SCAN": 6.48, "r²SCAN+rVV10": 6.36, "PBEsol": 5.73, "HSE06": 7.53, "DD-PBE0": 10.99}}, "definitions": "A cell's barrier is the highest top on the lowest chain of hops found that takes the guest from its lowest site to a site at least 10 Å away, and counts from the lowest site. The search, in r²SCAN, pulled the guest from the low sites in many directions, ran elastic bands between some of them, converged the saddles that mattered, and relaxed to both sides of each. The other methods were run only at the first site and r²SCAN's one or two highest tops, so they can miss their own highest. It's that atom's own barrier, with no field and no other defect. The charge is the whole cell's, and the barrier has no correction for its images. The film's strain energy is that of its atoms as they stand, with the guest taken away, over the untouched film. Its lasting change compares the last site with the first, each emptied and relaxed. Two of the film's atoms count as bonded up to 0.33 Å over their covalent radii's sum, unless both are Si, Ge, B or P and they share two or more N, O or C neighbours. A bond is listed as broken or made only if their distance also changes by over 0.5 Å, and a metal's contacts with metals, Si or Ge aren't listed.", "this_charge's_mean_energy_over_the_stablest_at_mid-gap_eV": {"r²SCAN": 0.0, "HSE06": 0.0}, "mean_barrier_eV": {"r²SCAN": 0.84, "r²SCAN+rVV10": 0.83, "PBEsol": 0.79, "HSE06": 0.81, "DD-PBE0": 0.78}, "methods_spread_percent_of_r²SCAN's": 7, "methods_agree_on_the_cells'_order": true, "rates": {"about": "log₁₀ of the rate a second of such a move, from each method's mean barrier, with an assumed prefactor of 10¹³ a second, no field, and the film and the charge unchanged. An error of 0.2 eV is 1.5 powers of ten at 400 °C.", "100 °C": {"r²SCAN": 1.7, "r²SCAN+rVV10": 1.8, "PBEsol": 2.3, "HSE06": 2.1, "DD-PBE0": 2.5, "r²SCAN's_slowest_and_fastest_cells": [1.2, 2.2]}, "400 °C": {"r²SCAN": 6.7, "r²SCAN+rVV10": 6.8, "PBEsol": 7.1, "HSE06": 6.9, "DD-PBE0": 7.2, "r²SCAN's_slowest_and_fastest_cells": [6.5, 7.0]}}, "by_cell": {"cell 1": {"search": "221 pulls and 7 bands met 55 sites and 15 converged saddles, in 4,667 force calls, of which the last 3,714 gained little or nothing.", "barrier_eV": {"r²SCAN": 0.87, "r²SCAN+rVV10": 0.87, "PBEsol": 0.8, "HSE06": 0.85, "DD-PBE0": 0.8, "RPA on r²SCAN's orbitals, at Γ only, with a screening cutoff of 400 eV": 0.93}, "r²SCAN": {"lowest_site": {"film's_bonds_changed": "none", "neighbours_Å": "O 1.88, O 1.89", "guest's_Bader_charge_e": 0.73, "cell's_moment_μB": 0, "highest_filled_level": {"over_the_film's_valence_edge_eV": 0.77, "share_on_the_guest": 0.86}, "film's_strain_energy_eV": 0.56, "atoms_within_3.6_Å_of_the_guest_xyz": "O -1.32 0.73 1.11; O 1.39 -0.47 -1.19; O -0.88 -0.61 -2.50; Si 0.71 -0.40 -2.73; O 0.83 1.83 2.12; Si -0.74 2.10 1.90; Si 2.97 -0.59 -0.55; Si -2.94 0.26 1.16; O 0.66 -2.84 1.44; O -2.95 -1.26 0.68; O 0.20 3.01 -1.29; O 2.89 -1.69 0.62; O 3.46 0.85 -0.01"}, "highest_top": {"distance_from_the_lowest_site_Å": 2.7, "film's_bonds_changed_since_then": "none", "neighbours_Å": "O 2.00, O 2.16, O 2.16, O 2.23", "guest's_Bader_charge_e": 0.74, "cell's_moment_μB": 0, "highest_filled_level": {"over_the_film's_valence_edge_eV": 1.65, "share_on_the_guest": 0.84}, "film's_strain_energy_eV": 0.6, "atoms_within_3.6_Å_of_the_guest_xyz": "O 0.89 1.53 0.92; O -0.15 -2.12 -0.36; O 1.67 -0.58 -1.24; O -1.64 1.26 0.85; Si 1.49 -2.07 -0.54; Si -1.56 -1.78 -1.20; Si -0.49 2.14 1.60; O -1.17 -0.71 -2.37; O -2.54 -1.02 -0.18; Si -2.91 0.21 0.82; O 2.20 -2.06 0.90; O -0.63 -0.72 3.14; Si 2.35 2.25 0.61; Si 2.99 0.33 -1.62; O 2.87 1.71 -0.81"}, "hops": [{"top_eV": 0.87, "neighbours_at_the_top_Å": "O 2.00, O 2.16, O 2.16, O 2.23", "next_site_eV": 0.27, "neighbours_there_Å": "O 2.01, O 2.02, O 2.21", "guest_moves_Å": 4.2, "film's_largest_move_Å": 0.4}, {"top_eV": 0.52, "top_is": "a site with next to no barrier beside it", "neighbours_at_the_top_Å": "O 1.97, O 2.02", "next_site_eV": 0.17, "neighbours_there_Å": "O 1.85, O 1.87", "guest_moves_Å": 3.0, "film's_largest_move_Å": 0.4, "lesser_sites_passed": 3}, {"top_eV": 0.45, "neighbours_at_the_top_Å": "O 1.96, O 2.05", "next_site_eV": 0.22, "neighbours_there_Å": "O 1.95, O 1.96", "guest_moves_Å": 2.5, "film's_largest_move_Å": 0.3}, {"top_eV": 0.45, "neighbours_at_the_top_Å": "O 1.95, O 2.16, O 2.20", "next_site_eV": 0.17, "neighbours_there_Å": "O 1.92, O 1.93, O 2.49, O 2.51, O 2.53", "guest_moves_Å": 1.8, "film's_largest_move_Å": 0.3}, {"top_eV": 0.81, "neighbours_at_the_top_Å": "O 1.94, O 2.00", "next_site_eV": 0.04, "neighbours_there_Å": "O 1.92, O 1.92", "guest_moves_Å": 4.9, "film's_largest_move_Å": 0.2, "lesser_sites_passed": 1}], "film's_bonds_changed_at_the_end": "none", "lasting_change_in_the_film_eV": 0.0}}, "cell 2": {"search": "181 pulls and 15 bands met 66 sites and 21 converged saddles, in 6,080 force calls, of which the last 3,858 gained little or nothing.", "barrier_eV": {"r²SCAN": 0.8, "r²SCAN+rVV10": 0.79, "PBEsol": 0.79, "HSE06": 0.78, "DD-PBE0": 0.75}, "r²SCAN": {"lowest_site": {"film's_bonds_changed": "none", "neighbours_Å": "O 1.98, O 2.03, O 2.19", "guest's_Bader_charge_e": 0.76, "cell's_moment_μB": 0, "highest_filled_level": {"over_the_film's_valence_edge_eV": 1.45, "share_on_the_guest": 0.88}, "film's_strain_energy_eV": 0.51, "atoms_within_3.6_Å_of_the_guest_xyz": "O 0.73 1.63 0.86; O -1.67 -0.88 -0.73; O 1.36 -1.63 -0.54; O -1.82 1.33 1.57; Si -0.60 2.36 1.57; O 2.42 -0.61 1.66; Si -1.66 -0.96 -2.40; O -0.20 -1.56 -2.71; Si 2.75 -1.52 0.33; Si -2.72 -1.78 0.19; Si 1.04 -2.35 -2.00; Si 2.15 2.48 0.52; O 2.92 1.68 -0.65; O -2.85 -1.07 1.60; O -1.85 0.56 -2.93"}, "highest_top": {"distance_from_the_lowest_site_Å": 6.3, "film's_bonds_changed_since_then": "none", "neighbours_Å": "O 1.94, O 2.12, O 2.45", "guest's_Bader_charge_e": 0.75, "cell's_moment_μB": 0, "highest_filled_level": {"over_the_film's_valence_edge_eV": 0.95, "share_on_the_guest": 0.88}, "lowest_empty_level": {"over_the_film's_valence_edge_eV": 4.2, "share_on_the_guest": 0.5}, "film's_strain_energy_eV": 0.59, "atoms_within_3.6_Å_of_the_guest_xyz": "O -1.24 -0.76 1.29; O -0.04 -0.87 -1.94; O 2.20 -0.03 -1.08; Si 1.46 -1.38 -1.63; O 1.30 -2.33 -0.33; Si -1.10 0.15 2.69; O 0.46 0.30 3.01; O -2.18 0.58 -2.10; Si -1.05 -0.12 -2.99; Si -2.55 -1.73 0.88; O -1.74 1.58 2.36; O -3.13 -1.16 -0.50; O 1.83 -1.79 2.23; O 1.51 2.91 1.18; Si -3.34 0.37 -1.00; O -3.22 1.44 0.21; Si 2.39 -2.48 0.89"}, "hops": [{"top_eV": 0.66, "neighbours_at_the_top_Å": "O 1.94, O 2.06, O 2.33", "next_site_eV": 0.24, "neighbours_there_Å": "O 2.04, O 2.05, O 2.38", "guest_moves_Å": 3.3, "film's_largest_move_Å": 0.6, "lesser_sites_passed": 2}, {"top_eV": 0.56, "neighbours_at_the_top_Å": "O 1.94, O 2.03, O 2.51", "next_site_eV": 0.39, "neighbours_there_Å": "O 1.94, O 2.02, O 2.40", "guest_moves_Å": 2.1, "film's_largest_move_Å": 0.4}, {"top_eV": 0.53, "neighbours_at_the_top_Å": "O 2.00, O 2.30, O 2.31", "next_site_eV": 0.4, "neighbours_there_Å": "O 1.95, O 2.01", "guest_moves_Å": 0.8, "film's_largest_move_Å": 0.7}, {"top_eV": 0.8, "neighbours_at_the_top_Å": "O 1.94, O 2.12, O 2.45", "next_site_eV": 0.23, "neighbours_there_Å": "O 1.83, O 1.85", "guest_moves_Å": 3.7, "film's_largest_move_Å": 1.3, "lesser_sites_passed": 3}, {"top_eV": 0.73, "neighbours_at_the_top_Å": "O 2.02, O 2.06, O 2.20", "next_site_eV": 0.08, "neighbours_there_Å": "O 1.94, O 1.96", "guest_moves_Å": 3.7, "film's_largest_move_Å": 0.6, "lesser_sites_passed": 1}, {"top_eV": 0.71, "neighbours_at_the_top_Å": "O 2.03, O 2.27, O 2.35, O 2.36", "next_site_eV": 0.64, "neighbours_there_Å": "O 2.02, O 2.07, O 2.40", "guest_moves_Å": 3.6, "film's_largest_move_Å": 0.6, "lesser_sites_passed": 2}], "film's_bonds_changed_at_the_end": "none", "lasting_change_in_the_film_eV": 0.0}}}, "run_times": ["further relaxations at one charge, in r²SCAN at the searches' cutoff, in our DFT code, 2 runs (109 atoms): 61 to 73 s each on one H200.", "a stretch of the search for hops, in r²SCAN at the searches' cutoff, in our DFT code, 2 runs (109 atoms): 487 to 668 s each on one H200.", "single points in r²SCAN, with the search for lower states, in our DFT code, 6 runs (108 to 109 atoms): 189 to 622 s each on 8 vCPUs (AMD EPYC, Intel Xeon).", "single points in r²SCAN, then r²SCAN+rVV10, then PBEsol, with the search for lower states, in our DFT code, 6 runs (109 atoms): 125 to 179 s each on 8 vCPUs (AMD EPYC).", "single points in HSE06, then DD-PBE0, with the search for lower states, in our DFT code, 6 runs (109 atoms): 16 to 27 s each on one H200.", "relaxations of the film with the guest taken out, in r²SCAN at the searches' cutoff, in our DFT code, 2 runs (108 atoms): 107 to 205 s each on 4 vCPUs (AMD EPYC, Intel Xeon).", "single point with r²SCAN, then the RPA, in our DFT code, 3 runs (109 atoms): 58 to 63 s each on one H200.", "bands that could complete a lower chain, in r²SCAN at the searches' cutoff, in our DFT code (109 atoms): 51 s on one H100."]}